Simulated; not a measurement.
{"formula": "LaCo2P2", "space_group": "I4/mmm", "property": "shifts of the vibrations at Γ with pressure", "method": {"name": "harmonic modes at Γ, from force constants by displacements in r²SCAN, in cells with 2% less and more volume, with the shape and atoms relaxed, in the same magnetic order", "program": "The DFT code, with our own scripts for the modes and their slopes", "known_error": "In our only test on a metal, Sb, the slope was nearly twice the measured one, while in 14 insulators without moments, half of 62 measured slopes, all under 10 cm⁻¹ per GPa, were met within 0.4."}, "notes": ["A Grüneisen parameter is −d ln ν/d ln V, and a slope is that times the frequency over the bulk modulus, both at zero pressure and 0 K.", "In our tests, two codes' Grüneisen parameters differed by up to 0.15 for lines above 170 cm⁻¹, and mostly by up to 0.4 for those from 90 to 150, and none under 90 was compared. For a line near 90 cm⁻¹ that pressure softens fast, they were −5.9 and −4.4.", "In our tests on 20 non-magnetic metals in r²SCAN, 1.5 times the k-points along each axis changed the highest line's Grüneisen parameter by 3% or less in 18, and by 10 and 14% in the other two.", "The k-points can move a metal's low modes far: in our tests a denser mesh raised one by half in one metal, and made a large imaginary one real in another.", "The remaining notes are on the crystal's structure and ground state.", "r²SCAN can give a metal moments that are too large, or that the real one lacks, and can choose the wrong order."], "caution": "Some of these results are doubtful; see the notes after them.", "structure": {"cell": {"a": 3.806, "c": 11.009}, "sites": [["La", "2a", 0, 0, 0], ["Co", "4d", 0, 0.5, 0.25], ["P", "4e", 0, 0, 0.3503]], "relaxed_in": "r²SCAN", "starting_structure": "a calculated one from the Materials Project"}, "values": {"highest_mode_slope_cm-1_per_GPa": 3.8, "highest_mode_gruneisen_parameter": 1.2, "least_gruneisen_parameter_of_modes_from_50_cm-1": 0.9, "modes": [{"frequency_cm-1": 116, "symmetry": "Eu", "allowed_in": "infrared", "gruneisen_parameter": 2.9, "slope_cm-1_per_GPa": 2.8, "kinetic_energy_and_motion": "La 56%, Co 33%"}, {"frequency_cm-1": 137, "symmetry": "A2u", "allowed_in": "infrared", "gruneisen_parameter": 3.6, "slope_cm-1_per_GPa": 4.0, "kinetic_energy_and_motion": "La 56%, Co 27%, P 17%"}, {"frequency_cm-1": 196, "symmetry": "Eg", "allowed_in": "Raman", "gruneisen_parameter": 1.08, "slope_cm-1_per_GPa": 1.8, "kinetic_energy_and_motion": "Co 64%, P 36%"}, {"frequency_cm-1": 214, "symmetry": "B1g", "allowed_in": "Raman", "gruneisen_parameter": 1.01, "slope_cm-1_per_GPa": 1.8, "kinetic_energy_and_motion": "Co 100%"}, {"frequency_cm-1": 316, "symmetry": "A2u", "allowed_in": "infrared", "gruneisen_parameter": 1.04, "slope_cm-1_per_GPa": 2.7, "kinetic_energy_and_motion": "P 64%, Co 36%; stretches Co–P"}, {"frequency_cm-1": 360, "symmetry": "Eu", "allowed_in": "infrared", "gruneisen_parameter": 1.01, "slope_cm-1_per_GPa": 3.0, "kinetic_energy_and_motion": "P 70%, Co 30%; stretches Co–P"}, {"frequency_cm-1": 373, "symmetry": "A1g", "allowed_in": "Raman", "gruneisen_parameter": 0.9, "slope_cm-1_per_GPa": 2.8, "kinetic_energy_and_motion": "P 100%"}, {"frequency_cm-1": 375, "symmetry": "Eg", "allowed_in": "Raman", "gruneisen_parameter": 1.2, "slope_cm-1_per_GPa": 3.8, "kinetic_energy_and_motion": "P 64%, Co 36%; stretches Co–P"}], "bulk_modulus_GPa": 120, "percent_change_of_axes_for_1_percent_of_volume": {"a": 0.22, "c": 0.56}}, "ground_state": {"method": "r²SCAN", "program": "dft", "energy_above_hull_meV_per_atom": 0, "magnetic_order": "antiferromagnetic", "kind_of_order_is_decided_in_this_method": false}, "notes_on_the_results": {"notes": ["If it's really a metal, free electrons largely hide the infrared lines.", "A separate calculation of its harmonic spectrum, by frozen waves, found no imaginary mode at its own wavevectors.", "The remaining notes are on the crystal's structure and ground state.", "Learned potentials relaxed some other structures of this formula and put them higher, and DFT didn't calculate them, so one may still be lower.", "The magnetic order is undecided, since the lowest states are too close to rank with confidence."]}, "run_times": {"this_property": ["r²SCAN relaxation in a fixed cell, 7 runs (10 atoms, 588 k-points, spin-polarised): from 9 s to 19 s (both of those: 3 steps) on 16 vCPUs (AMD EPYC), summing to 85 s.", "r²SCAN finite-difference Γ-point phonons with their ground state, 3 runs (10 atoms, 588 k-points, spin-polarised): 6.1 to 7.8 min each on 16 vCPUs (AMD EPYC), summing to 20 min.", "Together these used 5.8 vCPU-hours."]}}